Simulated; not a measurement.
{"formula": "RbPuGeS4", "space_group": "P-1", "property": "orbital make-up of the electronic states", "method": {"name": "r²SCAN+rVV10, with Löwdin's projections of the states", "program": "our DFT code", "known_error": "In our tests on 61 crystals, our DFT code and VASP agreed within 0.05 eV on a centre and 1 point on a share nine times in ten, but another choice of orbitals often changes a share by 10 to 60% of itself, and typically moves a centre by 0.1 eV, or by 0.3 for an early metal's d and 0.7 for a metal's p."}, "notes": ["Our DFT code projects the states on free atoms' orbitals, made orthogonal by Löwdin's method, and our own script averages over energy, so counts and shares are approximate.", "A shell's centre is the mean energy of the middle 80% of its filled states, over all its element's atoms, and its marks are the means around their 10% and 90% points. Its count includes its share of the bonds, so a formally empty shell has one too.", "Energies are from the valence-band top, and states are counted down to −12 eV, or −17 for Rb 4p, Pu 6d, Ge 4s, Ge 4p and S 3p. A shell may have gaps between its marks, so its centre is a mean and needn't be a level. Weight in a distant band can pull a mark far out, and the centre too.", "In reality the 5f states of Pu are much changed by spin–orbit coupling and by correlation, which are left out, so their figures are only a rough guide.", "The shares of the highest filled and the lowest empty state are means over any states that are degenerate with them. Those within 0.3 eV can differ, since a flatter band nearby can outweigh that state.", "The rest of the states lies in shells that aren't named, such as most elements' outer s, or in no orbital, as between the atoms. Most metals' empty p shells aren't projected on, so their neighbours' counts and shares take in part of that weight.", "The d shell of Pu is wide enough to take in part of the neighbours' states, so its weight in the filled states can be too high.", "These states are calculated without spin–orbit coupling, which would split Rb 4p.", "The remaining notes are on the crystal's structure and ground state.", "A partly filled 5f shell has several states in r²SCAN, and a calculation can end in one that is up to 0.1 eV per atom above the lowest, with another gap and another ranking of the magnetic orders. An order of the 5f electrons can distort a crystal far more here than it really does: in our tests it strained a cubic one by 3.5%.", "r²SCAN puts the filled 5f levels of plutonium too high and the empty ones too low, so the real gap may be much wider than r²SCAN's.", "With spin–orbit coupling a gap in r²SCAN+rVV10 is usually too narrow, so it needn't be nearer the real one than the gap without.", "r²SCAN+rVV10 can choose the wrong magnetic order, or give one to a crystal that really has none."], "caution": "The crystal's structure or ground state is in some doubt; see the notes after the results.", "values": {"filled_shells": {"Rb 4p": {"electrons_per_atom": 6.0, "centre_eV": -11.0, "lower_mark_eV": -11.1, "upper_mark_eV": -10.9}, "Pu 6d": {"electrons_per_atom": 1.9, "centre_eV": null, "lower_mark_eV": null, "upper_mark_eV": -1.9}, "Pu 5f": {"electrons_per_atom": 5.3, "centre_eV": -0.65, "lower_mark_eV": -2.0, "upper_mark_eV": -0.1}, "Ge 4s": {"electrons_per_atom": 1.1, "centre_eV": -10.66, "lower_mark_eV": -14.6, "upper_mark_eV": -7.4}, "Ge 4p": {"electrons_per_atom": 2.2, "centre_eV": null, "lower_mark_eV": null, "upper_mark_eV": -3.7}, "S 3p": {"electrons_per_atom": 4.6, "centre_eV": -2.83, "lower_mark_eV": -5.3, "upper_mark_eV": -1.5}}, "shares_within_0.3_eV_of_the_valence_band_top_percent": {"Pu 5f": 92, "S 3p": 6, "Pu 6d": 1, "the rest": 1}, "shares_within_0.3_eV_of_the_conduction_band_bottom_percent": {"Pu 5f": 89, "S 3p": 6, "Pu 6d": 2, "the rest": 2}, "shares_of_the_highest_filled_state_percent": {"Pu 5f": 87, "S 3p": 10, "Pu 6d": 1, "the rest": 1}, "shares_of_the_lowest_empty_state_percent": {"Pu 5f": 94, "S 3p": 2, "Pu 6d": 2, "the rest": 1}, "other_spins_edge_below_the_valence_band_top_eV": 0.98, "other_spins_edge_above_the_conduction_band_bottom_eV": 1.11, "top_and_bottom_have_opposite_spins": false}, "structure": {"cell": {"a": 6.583, "b": 6.702, "c": 8.9, "alpha": 89.36, "beta": 71.72, "gamma": 84.15}, "sites": [["Rb", "2i", 0.2376, 0.2517, 0.0602], ["Pu", "2i", 0.2669, 0.2901, 0.5507], ["Ge", "2i", 0.2803, 0.7504, 0.3235], ["S", "2i", 0.0759, 0.7676, 0.171], ["S", "2i", 0.0787, 0.7237, 0.5737], ["S", "2i", 0.4783, 0.5165, 0.7241], ["S", "2i", 0.488, 0.995, 0.3]], "relaxed_in": "r²SCAN+rVV10", "starting_structure": "a calculated one from the Alexandria database"}, "ground_state": {"method": "r²SCAN+rVV10", "program": "our DFT code", "energy_above_hull_meV_per_atom": 0, "magnetic_order": "ferromagnetic", "kind_of_order_is_decided_in_this_method": false}, "notes_on_the_results": {"notes": ["Part of Pu 6d lies far down, among the s bands, which pull its lower mark down to −13.2 eV, and can pull its centre too, which comes out at −5.31 eV, so neither is given as a value.", "Part of Ge 4p lies far down, among the s bands, which pull its lower mark down to −12.9 eV, and can pull its centre too, which comes out at −6.96 eV, so neither is given as a value.", "The highest energy at which Rb 4p holds most of the states is −10.87 eV, and the next band begins 2.75 eV above that.", "The remaining notes are on the crystal's structure and ground state.", "The crystal's relaxation began in space group P2_1/m with 14 atoms in the primitive cell, and didn't keep that symmetry.", "The ground state's moments on plutonium are the spins alone, without the orbital moments that spin–orbit coupling brings. The real moments on plutonium, and their order, may be quite different, or they may vanish.", "The magnetic order is undecided, since an order that lay near or below parallel spins in rougher runs has no final run on this structure."]}, "run_times": {"this_property": ["Our DFT code, r²SCAN+rVV10 single point with density of states (28 atoms, 60 k-points, 315-point k-mesh for the density of states, spin-polarised): 13 min on 16 vCPUs (Intel Xeon)."]}}